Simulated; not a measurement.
{"formula": "Ba8Fe3N8", "space_group": "C2/m", "property": "band gap", "method": {"name": "HSE06, without phonons or spin–orbit coupling", "program": "dft", "known_error": "In our tests HSE06 left no gap in two magnets that are measured to have one of about 1 eV or more."}, "notes": ["The calculation keeps the crystal's symmetry, so it could miss a gap that needs orbitals or charges to order, or atoms to pair.", "The remaining notes are on the crystal's structure and ground state.", "A non-collinear magnetic order, of which none was calculated, may be lower.", "r²SCAN can give a metal moments that are too large, or that the real one lacks, and can choose the wrong order.", "r²SCAN puts the magnetic metals Cr, Fe and Co too low in energy beside many of their compounds, so this crystal's energy above the hull may be too high."], "caution": "The crystal's structure or ground state is in some doubt; see the notes after the results.", "structure": {"cell": {"a": 19.754, "b": 5.68, "c": 7.822, "beta": 106.16}, "sites": [["Ba", "4i", 0.097, 0, 0.4582], ["Ba", "4i", 0.1672, 0, 0.9649], ["Ba", "4i", 0.2986, 0, 0.6954], ["Ba", "4i", 0.4697, 0, 0.2336], ["Fe", "2a", 0, 0, 0], ["Fe", "4i", 0.3127, 0, 0.2962], ["N", "4i", 0.0222, 0, 0.7875], ["N", "4i", 0.2302, 0, 0.3312], ["N", "4i", 0.3204, 0, 0.0844], ["N", "4i", 0.3877, 0, 0.4752]], "relaxed_in": "r²SCAN", "starting_structure": "a calculated one from the Materials Project"}, "values": {"band_gap_eV": 0.0}, "ground_state": {"method": "r²SCAN", "program": "dft", "energy_above_hull_meV_per_atom": 38, "band_gap_eV": 0.0, "magnetic_order": "antiferromagnetic"}, "notes_on_the_results": {"notes": ["The valence and conduction bands overlap, by at least 0.21 eV.", "The remaining notes are on the crystal's structure and ground state.", "In its magnetic order, a distortion strains the crystal by up to 0.3% and shifts atoms by up to 0.02 Å, which is averaged out in the structure that is given.", "The ground state's bands, in r²SCAN, touch or overlap only slightly, and that functional can close a real gap."]}, "run_times": {"this_property": ["HSE06 single point with band energies, 2 runs (38 atoms, 12 k-points, bands at 8 k-points, spin-polarised): 3.6 to 7.5 min each on 32 vCPUs (Intel Xeon).", "PBEsol+U single point, 4 runs (38 atoms, 6 k-points, spin-polarised): 24 to 33 s each on 4 vCPUs (Intel Xeon), summing to 1.9 min.", "PBEsol+U search for the lowest filling of the orbitals (38 atoms, 6 k-points, spin-polarised, light settings): 3.1 min on 4 vCPUs (Intel Xeon).", "Together these used 6.2 vCPU-hours."]}}